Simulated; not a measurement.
{"fragment": "SiH3CH3", "formula": "SiCH6", "covered_by": "CH3O*, 12 in the cell, or 7.8 a nm²", "face": "NbSi₂(10-12)", "about": "Part of a network of reactions for the thermal atomic layer deposition of NbSi2 on itself. The slab was cut from the crystal at rev-vdW-DF2's lattice (a = 4.810, c = 6.607 Å), and is 7.6 Å thick, with its lowest 52% of atoms held and Si outermost. In rev-vdW-DF2 it had the lowest surface energy, by only 1 to 3%, of 24 endings of 6 low-index faces that aren't polar, each in its smallest cell, at chemical potentials midway between those of the film's equilibria with its two neighbouring solids. In rev-vdW-DF2's tests of this slab with Cl, CO and an adatom, a finer k-mesh than the energies' moved an energy of adsorption by up to 0.006 eV (0.5%), a wider cell (where the site was the same) by 0.01 eV (1.0%), and more held layers by 0.03 eV (2.5%), where the percentages are of those energies' mean size.", "method": "Plane-wave PAW DFT in our DFT code. rev-vdW-DF2 made the structures and vibrations, from starts that learned potentials proposed, and r²SCAN+rVV10, optB88-vdW and RPBE are single points on those structures. optB88-vdW is close kin to rev-vdW-DF2, so their agreement shows little. RPBE has no dispersion, so it binds large fragments too weakly, to the slab and to each other. A star marks what is adsorbed. Energies are electronic, with no zero-point energy unless they say so. PET-MAD ran with D3 dispersion. The slab is Nb27Si60, with its lowest 45 atoms held, in a cell of 1.53 nm² by 27.5 Å, with a dipole correction. Its k-mesh is 2×2 shifted for structures and 3×3 shifted for energies, which are extrapolated from a Gaussian smearing of 0.2 eV. Each energy had a search for lower electronic states. rev-vdW-DF2's also tested for a magnet, and the other methods have spin only where it found one. In a bond or a structure the slab's atoms are marked (s) and the layer's (l), and z is from the slab's highest atom under the layer alone. Atoms count as bonded within 1.22 times the sum of their covalent radii plus 0.1 Å, and hollows of different stacking aren't told apart. Wavenumbers are with the slab held still, so by the reduced mass the stretch of a bond to one of its atoms is too low, by up to about half where that atom is much the lighter. The layer is held still too, so the stretch of a heavy atom's bond to one of its light atoms can be several times too low. The layer's copies are spectators, and whatever the equation names is added to them. Every structure has that same count, which stay whole on the slab but are arranged anew, and its energy is taken against the layer alone, as its own search arranged it, which needn't be the lowest way. What is added can squeeze the spectators into the rest of a small cell, which can cost more than on a wide face at this coverage. Only a metal atom that is added, bare or in a complex, may bond to spectators, and not if one of its ligands is their like. Any other bond to one counts as another species, and so as another step. Whether such a layer would form, or last at a process's temperature, isn't tested here.", "the_layer_alone_in_rev-vdW-DF2": {"copies_by_their_bonds": {"O to 1 Nb and 1 Si": 9, "O to 1 Si": 3}, "it_rebuilds_the_face": "It moves atoms of the slab by up to about 1.1 Å."}, "known_errors": ["Against 9 binding energies of H, O and small molecules on Ru, Rh and Ir, derived from measurements, the mean absolute error was 0.33 eV (29% of the mean size) in rev-vdW-DF2, 0.49 (43%) in r²SCAN+rVV10, 0.33 (29%) in optB88-vdW and 0.29 (25%) in RPBE. In rev-vdW-DF2, all of them were too strong. RPBE's error is mostly that of NH₃ and two alkanes, which it binds too weakly or not at all. In rev-vdW-DF2, 7 differences between them of over 0.2 eV (0.61 on average) were 25% off, and 100% had the right sign. So rev-vdW-DF2 missed our pass mark (0.2 eV and 25%, with differences under 50% off and 85% right in sign). Trends between faces are barely tested. No measured case had a halogen, a precursor or a large ligand, or was on Mo or a compound.", "That check is of clean faces. Among spectators only two values were checked, water's binding among O on Ru and CO's barrier to burning among O on Rh (with 0.44 of a layer, against the measured 0.5), and the mean absolute error was 0.18 eV (20% of the mean size) in rev-vdW-DF2, 0.33 (37%) in r²SCAN+rVV10, 0.18 (21%) in optB88-vdW and 0.27 (30%) in RPBE. These are too few for a pass.", "A lower arrangement may exist. A fragment that is no step's reactant has seldom had such a start.", "Of 161 random states and tops on covered faces, a search twice as long from another seed found one lower by over 0.1 eV for 29 (18%), by 1.12 eV at most, and only a higher one for 25. It found one for 1 of the 2 that had none.", "In 14 random cases with no spin in the narrower cells, VASP's r²SCAN+rVV10 gave the saddles' heights over their two ends within 0.008 eV of this program's on average (1.0% of their mean size), and 0.04 eV at worst."], "search": "The learned potential PET-MAD relaxed 112 starts, and then 64 changes to the lowest. The starts brought the free molecule down onto the layer or into a hole in it, or took its poses from the clean face, so a lower form may lie behind a barrier. Some were set aside, as it broke up (11 starts). Another learned potential relaxed the lowest again. DFT relaxed 5 of the proposed structures.", "reaction": "SiH3CH3(g) → SiH3CH3*", "its_energy_eV": {"covered": {"rev-vdW-DF2": -0.25, "r²SCAN+rVV10": -0.26, "optB88-vdW": -0.35, "RPBE": 0.15, "range": "0.50 eV, 198% of their mean size (0.10 eV without RPBE)", "signs": "differ, but only by RPBE's"}, "clean": {"rev-vdW-DF2": -0.85, "r²SCAN+rVV10": -0.91, "optB88-vdW": -0.7, "RPBE": -0.1}}, "rise_from_the_clean_face_eV": {"rev-vdW-DF2": 0.61, "r²SCAN+rVV10": 0.65, "optB88-vdW": 0.36, "RPBE": 0.24, "range": "0.41 eV, 88% of their mean size (0.29 eV without RPBE)", "signs": "agree"}, "entrance": {"about": "A rough estimate of what it costs to get through the layer. PET-MAD pressed the molecule through the layer onto the slab and lifted it off in several ways, and DFT relaxed only the highest point of the lowest one or two, with the height of its centre held and springs that keep its bonds from stretching far, which can raise it. A point whose layer then moved by over 0.8 Å is passed over, so the easiest way in may be lower. It lay 3.0 Å from the slab. That is no saddle, it includes any rearranging of the layer, and the factor has no entropy. In rev-vdW-DF2 it takes 0.6 eV/Å to hold it there, so it's on a steep slope, and the top lies elsewhere. The layer moved by up to 0.6 Å in that relaxation, so a point further in may lie higher.", "above_the_free_molecule_eV": {"rev-vdW-DF2": 0.53, "r²SCAN+rVV10": 0.42, "optB88-vdW": 0.43, "RPBE": 1.5, "range": "1.08 eV, 150% of their mean size (0.11 eV without RPBE)", "signs": "agree"}, "°C": [200, 300, 400], "log10_Boltzmann_factor": {"rev-vdW-DF2": [-5.7, -4.7, -4.0], "r²SCAN+rVV10": [-4.5, -3.7, -3.2], "optB88-vdW": [-4.6, -3.8, -3.2], "RPBE": [-16.0, -13.2, -11.3], "range": [11.5, 9.5, 8.1], "range_without_RPBE": [1.2, 1.0, 0.8]}}, "in_rev-vdW-DF2": {"bonded": "it lies clear of the slab", "bonded_on_the_clean_face": "Si to 2 Nb and 1 Si; H to 1 Nb (×2)", "bonds_to_the_slab_Å": "none, and the nearest contact is 4.41 Å", "own_bonds_Å": {"C1–H2": 1.1, "C1–H3": 1.1, "C1–H4": 1.1, "C1–Si5": 1.88, "Si5–H6": 1.49, "Si5–H7": 1.5, "Si5–H8": 1.5}, "bader_charge_e": 0.01, "bader_charges_e": {"C1": -0.72, "H2": 0.01, "H3": 0.03, "H4": 0.01, "Si5": 2.66, "H6": -0.67, "H7": -0.66, "H8": -0.67}, "work_function_eV": {"the_layer_alone": 2.75, "with_it": 2.8}, "wavenumbers_cm-1": "36 43 56 67 73 129 235 511 515 687 859 864 912 931 933 1245 1413 1419 2149 2151 2155 2948 3022 3029", "to_the_nearest_spectators_Å": ["H3–H(l) 2.37", "H3–H(l) 2.46", "H8–H(l) 2.58"], "structure_Å": "C1 0.00 0.00 4.77; H2 0.76 0.75 5.02; H3 -0.36 0.20 3.75; H4 -0.84 0.13 5.47; Si5 0.71 -1.73 4.90; H6 1.07 -2.05 6.32; H7 -0.28 -2.75 4.44; H8 1.94 -1.87 4.07; H(l) -2.67 -0.29 3.57; H(l) -0.38 2.32 2.51; H(l) 3.39 -1.05 2.11"}, "notes": ["SiH3CH3* is bound differently on the clean face (Si to 2 Nb and 1 Si; H to 1 Nb (×2)), so the two faces' values are of unlike states."], "doubts": ["Some of these results are doubtful; see the notes after them."], "notes_on_the_results": {"doubts": ["SiH3CH3*, with the layer, moves an atom of the slab by about 1.07 Å, so it doesn't simply lie on the face as that was cut.", "In rev-vdW-DF2 2 of 5 starts of SiH3CH3* didn't stay as they were. The lowest of those became SiH2CH3* + H*, 1.03 eV above the given state, which may be short-lived."]}, "run_times": ["a search for a fragment's layers with the learned potential PET-MAD (197 atoms): 9,747 s on 16 vCPUs (AMD EPYC).", "anneals by molecular dynamics, and relaxations with a learned potential, and not DFT (147 atoms): 68 s on one shared H100.", "relaxations with a learned potential, and not DFT, 2 runs (147 to 155 atoms): 2 s each on one shared H100.", "rev-vdW-DF2 relaxation of a slab in our DFT code, 9 runs (147 to 155 atoms): 166 to 554 s each on 16 vCPUs (AMD EPYC, Intel Xeon).", "rev-vdW-DF2 single point on a slab in our DFT code, with a search for lower electronic states, 5 runs (147 to 155 atoms): 52 to 667 s each on 16 vCPUs (AMD EPYC, Intel Xeon).", "a search for a fragment's poses with the learned potential PET-MAD (95 atoms): 298 s on 16 vCPUs (Intel Xeon).", "a search for a fragment's poses among spectators with the learned potential PET-MAD (155 atoms): 2,859 s on 16 vCPUs (AMD EPYC).", "r²SCAN+rVV10 single point on a slab in our DFT code, with a search for lower electronic states, 3 runs (147 to 155 atoms): 303 to 576 s each on 16 vCPUs (Intel Xeon).", "optB88-vdW single point on a slab in our DFT code, with a search for lower electronic states, 3 runs (147 to 155 atoms): 56 to 113 s each on 16 vCPUs (AMD EPYC, Intel Xeon).", "RPBE single point on a slab in our DFT code, with a search for lower electronic states, 3 runs (147 to 155 atoms): 59 to 83 s each on 16 vCPUs (AMD EPYC, Intel Xeon).", "rev-vdW-DF2 force constants of an adsorbate by finite differences in our DFT code, 2 runs (155 atoms): 567 to 823 s each on 16 vCPUs (Intel Xeon).", "rev-vdW-DF2 relaxation with a molecule's height held in our DFT code, with the learned potential PET-MAD choosing the steps (155 atoms): 139 s on 16 vCPUs (Intel Xeon)."]}